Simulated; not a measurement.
{"material": "amorphous Zr₀.₇Y₀.₃O₁.₈₅ on GaN", "family": "amorphous insulators on GaN and silicon carbide", "design": {"channel": "GaN", "host": "Zr", "guest": "Y", "share": 0.3, "nitrogen": 0}, "what": "band alignment of amorphous Zr₀.₇Y₀.₃O₁.₈₅ on GaN(0001)", "method": "The line-up is the mean of 10 stacks in r²SCAN, and the insulator's edges are the median of 6 vibrating cells in dielectric-dependent PBE0. All were quenched with the learned potential PET-MAD. The channel's edges are HSE06's, with spin–orbit coupling. The code is our DFT code, but for the channel's lattice and spin–orbit shift and the permittivity, which are VASP's. The interfaces are abrupt, with no interlayer. A stack has a gap if r²SCAN gives it over 0.3 eV at its one k-point. The others are averaged in, and the barriers are unsound if they are the majority. The optical permittivity is from r²SCAN in VASP.", "check_against_measurements": {"summary": "Barriers for holes were compared with 18 photoemission values from three groups, mostly of simple oxides on GaN. A change of insulator within one group's values was 0.63 eV off, against 1.03 eV for predicting no change, but among the metal oxides alone it was hardly better than predicting no change. Barriers for electrons failed the same check (1.6 eV off, no better than no change), and oxynitrides, the interface's own dipole and the other properties are unchecked.", "properties": {"barrier for holes": {"bar": "missed, with an error in a change of 0.63 eV, where 0.5 was allowed and predicting no change gives 1.03", "least_change_taken_as_resolved": "0.65 eV"}}, "failed": {"barrier for electrons": "an error in a change of 1.63 eV, against a bar of 0.50 and 1.60 for predicting no change"}}, "known_limit": "Against 12 measured cases on GaN and SiC, ten of this method's conduction edges were within about 0.8 eV, as often high as low. MgO's was about 3 eV too low, and that of an oxide of Al and Ti 1.5 eV too high. So a change in the barrier for electrons between insulators was no better than predicting none.", "caveats": ["By our own rule, a cell is partly crystallised if its cations' strongest Bragg peak is over half a perfect crystal's. Glassy ones have 0.15 to 0.4 of it, and some lie between.", "The hybrid's gaps of these glasses can miss those of real films by about 2 eV either way. Silica's is 9.9 eV against a measured 8.9 (Afanas'ev and Stesmans, 2000), and MgO's barriers on GaN are 2.3 eV for holes and 0.1 for electrons, against a measured 1.2 and 2.8 (Supardan and colleagues, 2019)."], "against_photoemission": "This very pair wasn't compared. In the check's ZrO₂ on GaN, the insulator's conduction edge over the channel's valence edge is 0.32 eV below one group's measured value, and the barrier for holes is 0.75 eV above one group's measured value. This design may miss by another amount.", "percent_of_stacks_with_a_gap": 100.0, "channel_gap_ev": 3.154, "values": {"electron_barrier_ev": 1.573, "hole_barrier_ev": 1.05, "insulator_gap_ev": 5.777, "density_g_cm3": 5.162, "optical_permittivity": 4.233}, "standard_errors_of_sampling": {"electron_barrier_ev": 0.123, "hole_barrier_ev": 0.112, "insulator_gap_ev": 0.125, "density_g_cm3": 0.039, "optical_permittivity": 0.047}, "partly_crystallised_but_counted_with_the_rest": {"stacks": "0 of 10", "cells_of_the_glass": "2 of 6"}, "definitions": "The barrier for holes is the channel's valence edge less the insulator's, and that for electrons is the insulator's conduction edge less the channel's. By our own rule, the glass's valence edge passes over one filled level for every 20 anions, which in oxides usually puts it 0.2 to 0.7 eV under the highest, and with nitrogen can put it further. Its conduction edge passes over up to as many empty levels that are spread over fewer than ten atoms.", "run_times": ["r²SCAN and HSE06 on the channel's crystal in our DFT code (4 atoms): 11 s on 16 vCPUs (Intel Xeon).", "melt, quench and vibrations of the glass with PET-MAD, 6 runs (97 atoms): 1,928 to 1,986 s each on 4 vCPUs (AMD EPYC).", "r²SCAN relaxation of the glass in our DFT code, 6 runs (97 atoms): 87 to 364 s each on 16 vCPUs (AMD EPYC, Intel Xeon).", "levels of the glass in our DFT code, once with HSE06 and twice with dielectric-dependent PBE0, 6 runs (97 atoms): 186 to 723 s each on 16 vCPUs (AMD EPYC, Intel Xeon).", "melt and quench of the insulator on the channel with PET-MAD, 10 runs (291 atoms): 1,089 to 2,167 s each on 16 vCPUs (AMD EPYC).", "r²SCAN relaxation of the stack in our DFT code, 10 runs (381 atoms): 472 to 1,121 s each on 16 vCPUs (Intel Xeon)."]}